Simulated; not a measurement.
{"step": "H in the O vacancy + H on a nearby anion → the vacancy + H₂, in a cell of charge +2", "site": "a vacancy of O", "place": "0.4 Å into the amorphous HfO₂ from interface 1, the upper (001) face of Ge under HfO₂", "stack": "HfO₂ on Ge(001)", "series": ["the reactions of one O vacancy (at O89, a vacancy of O) in a stack of HfO₂ on Ge(001), by the reagent"], "model": "The clean cell has 215 atoms and is 11.4 × 11.4 Å in the plane. It repeats 15 Å of Ge and 13 Å of amorphous HfO₂, with no vacuum. The cell is a periodic stack of 15 Å of Ge(001), at its own r²SCAN lattice in the plane, and 13 Å of amorphous HfO₂, of about 10.0 g/cm³. The channel's two faces have 24 Ge–O and 4 Ge–H bonds, and 2 Ge–Ge between their own atoms. The film has just enough oxygen to close every shell. The learned potentials NEP89 and PET-MAD melted the film and cooled it over about 160 ps, with restraints that kept the faces' chosen bonds, the layers and a small dipole, and kept it from crystallising. It was chosen from several such quenches for a clean gap and a weak field in the channel, in r²SCAN. r²SCAN made and undid 12 defects in it, to let it settle, and relaxed its atoms and its period. A real interface has many local structures, and this is only one model.", "method": "Plane-wave PAW DFT in our DFT code, with waves that fade out about a cutoff of 510 eV and end at 561, the one k-point (¼, ¼, ¼) and 0.01 eV of Gaussian smearing. A model of springs sketched routes for this step, with its possible partners and the sides from which they meet. A learned potential followed those, and proposed 4 routes. The meta-GGA r²SCAN took a single point at each one's top, and relaxed the ends of the lowest 3, with all atoms free in a fixed lattice. It ran a climbing-image nudged elastic band of five inner images on 3 of them, and the one with about the lowest top is given, with a preference for the named bonds and for low ends. The screened hybrid HSE06 then relaxed that route's ends and band again. The values in the double range-separated hybrid HISS are single points on HSE06's structures. A charge's periodic images are removed by this study's own solution of Komsa and Pasquarello's model for layered dielectrics. In each structure that model's Gaussian charge was moved across the layers by its fitted dipole over that charge, and by 4 Å at most. The dipole was fitted again there, and that correction is the one used unless it gave a lower energy. A band edge is the bulk's in the same functional, lined up by the potential in its layer. Every functional's start, top and end were solved with a search for lower electronic states. This is one step at one site of one model, and another mechanism can be lower. The energies have no vibrations, tunnelling or temperature.", "known_errors": "Against 10 measured activation energies of H₂'s reaction with dangling bonds and of the H's loss, with zero-point terms, HSE06 was 0.35 eV off on average (16% of their size). That missed our marks, but beat predicting no change between like cases. The others' mean misses were: HISS 0.36 eV (17%), r²SCAN 0.39 eV (18%). At the Si and Ge of a channel, its barriers counted from H₂ in the gas were on average 0.33 eV too low (21%), and its energies to free an H atom 0.48 eV too high (18%). Some of the measured barriers count from H₂ dissolved in the oxide, which could move that first error by 0.1 eV (6%) either way. Those are all in Si, SiGe, SiC or SiO₂, and no other material's, passivant's or step's energy was checked. In 162 cases drawn at random, a wider search from another seed found a top over 0.1 eV lower in r²SCAN for 11, by up to 1.05 eV (65% of its barrier). In 124 cases, VASP's r²SCAN barrier on the same structures differed by 0.01 eV on average (0.9%).", "notes": ["In HSE06 O93 has left its own site at the end, and lies 0.3 Å from the vacancy's. So the vacancy has moved, and the energies that use the end include that move."], "conventions": "The reaction energy is the end's less the start's. Each is this route's own local minimum, with the reactants or the products side by side, and their lowest form can lie well under it. Atoms keep their numbers in the clean stack, but for added ones and the site's own H, which follow those, and z runs across the layers. Each near atom is given in one periodic image, so a bond may cross the cell's edge. An IAO charge is an atom's charge in our DFT code's intrinsic atomic orbitals. This thin cell's gap is wider than the bulk's, so it can hold a carrier on atoms that it would leave in a thick layer.", "bonds_in_HSE06": {"broken": ["Ge81–H216", "Ge82–H216", "O93–Hf137", "O93–Hf214", "O115–H217", "Hf119–O125", "O150–Hf197", "Hf166–O170"], "formed": ["Ge81–O93", "O115–Hf166", "O115–Hf197", "Hf122–H216", "H216–H217"]}, "barrier_eV": {"HSE06": 1.54, "HISS": 1.62, "r²SCAN": 1.72}, "reverse_barrier_eV": {"HISS": 0.84, "r²SCAN": 1.04}, "reaction_energy_eV": {"r²SCAN": 0.68}, "agreement_of_the_functionals": {"spread_of_the_barrier": "0.18 eV, or 12% of HSE06's barrier", "all_give_the_reaction_energy_one_sign": true}, "paths": {"HSE06": {"distance_along_it_angstrom": [0.0, 1.91, 4.04, 6.22, 8.0, 9.87, 11.27], "uncorrected_energy_eV": [0.0, 0.17, 0.84, 1.49, 1.42, 1.57, 0.8], "lengths_angstrom": {"Ge81–O93": [4.38, 4.38, 3.33, 1.92, 1.89, 1.87, 1.87], "Ge81–H216": [1.83, 1.87, 1.54, 1.62, 2.22, 2.92, 3.13], "Ge82–H216": [1.75, 1.72, 2.81, 3.86, 3.87, 4.15, 4.18], "O93–Hf137": [2.23, 2.21, 2.12, 2.91, 2.99, 2.99, 3.07], "O93–Hf214": [2.41, 2.45, 3.72, 4.71, 4.8, 4.8, 4.81], "O115–Hf166": [3.72, 3.84, 3.54, 3.26, 3.47, 2.9, 2.3], "O115–Hf197": [3.4, 3.38, 3.03, 2.57, 2.52, 2.4, 2.79], "O115–H217": [0.99, 0.96, 0.97, 0.97, 0.98, 1.17, 2.36], "Hf119–O125": [2.54, 2.53, 2.57, 2.56, 2.28, 2.58, 3.01], "Hf122–H216": [4.96, 4.86, 3.93, 2.61, 1.97, 2.01, 2.33], "Hf137–H216": [3.33, 3.3, 3.38, 4.0, 4.09, 3.76, 4.12], "O150–Hf197": [2.62, 2.6, 3.05, 3.21, 3.31, 3.27, 3.11], "Hf166–O170": [2.51, 2.51, 2.52, 2.67, 2.65, 2.79, 2.97], "H216–H217": [2.66, 3.0, 1.68, 1.67, 1.7, 1.06, 0.76]}}, "r²SCAN": {"distance_along_it_angstrom": [0.0, 1.31, 2.19, 3.79, 5.13, 6.06, 7.77], "uncorrected_energy_eV": [0.0, 0.33, 0.26, 0.8, 1.39, 1.74, 0.73], "lengths_angstrom": {"Ge81–O93": [4.41, 4.43, 4.19, 3.43, 2.54, 1.93, 1.88], "Ge81–H216": [1.83, 1.88, 1.74, 1.53, 1.59, 1.9, 3.11], "Ge82–H216": [1.75, 1.75, 1.83, 2.78, 3.29, 3.58, 4.15], "O93–Hf137": [2.24, 2.24, 2.14, 2.11, 2.26, 2.64, 2.96], "O93–Hf214": [2.37, 2.4, 2.74, 3.61, 4.26, 4.65, 4.76], "O115–Hf166": [3.73, 3.75, 3.83, 3.57, 3.38, 3.24, 2.32], "O115–Hf197": [3.39, 3.34, 3.33, 3.11, 2.78, 2.5, 2.76], "O115–H217": [0.99, 0.96, 0.97, 0.97, 0.99, 1.26, 2.33], "Hf119–O125": [2.54, 2.55, 2.54, 2.57, 2.56, 2.57, 2.97], "Hf122–H216": [4.92, 4.89, 4.72, 4.02, 3.31, 2.82, 2.32], "Hf137–H216": [3.29, 3.29, 3.31, 3.32, 3.59, 3.58, 4.09], "O150–Hf197": [2.63, 2.68, 2.75, 3.01, 3.19, 3.27, 3.14], "Hf166–O170": [2.51, 2.51, 2.51, 2.51, 2.52, 2.61, 2.94], "H216–H217": [2.63, 2.41, 2.75, 1.73, 1.44, 0.98, 0.76]}}}, "hydrogen's_vibrations_in_r²SCAN": {"moving_atoms_with_all_others_held": ["H216", "H217"], "harmonic_modes_per_cm": {"start": [624, 778, 971, 1130, 1196, 3055], "top": ["750i", 570, 844, 1232, 1420, 1668], "end": [266, 420, 468, 603, 1015, 4162]}, "zero_point_energy_to_add_eV": {"barrier": {"H": -0.125, "D": -0.089}, "reverse_barrier": {"H": -0.074, "D": -0.053}, "reaction_energy": {"H": -0.051, "D": -0.036}}}, "rates": {"about": "Estimates as (kT/h) exp(−barrier/kT), with any zero-point term above, and with no entropy or tunnelling. They are for atoms that already lie as at that end, so the supply of a reactant isn't in them. A barrier under 0.15 eV has none, nor has a path with no top between its ends, or an end that is held or that lies over a dip. The isotope ratio is from the harmonic partition functions of the modes above. An error of 0.1 eV is a factor of 18 at 125 °C, and of 6 at 400 °C.", "forward at 125 °C": {"log10_per_second": {"HSE06": -5.0, "HISS": -6.0, "r²SCAN": -7.3}, "spread_in_decades": 2.3, "rate_over_that_with_D_for_every_moving_H": 3.1}, "forward at 400 °C": {"log10_per_second": {"HSE06": 2.6, "HISS": 2.0, "r²SCAN": 1.2}, "spread_in_decades": 1.4, "rate_over_that_with_D_for_every_moving_H": 2.1}, "reverse at 125 °C": {"log10_per_second": {"HSE06": 4.1, "HISS": 3.2, "r²SCAN": 0.7}, "spread_in_decades": 3.4, "rate_over_that_with_D_for_every_moving_H": 3.0}, "reverse at 400 °C": {"log10_per_second": {"HSE06": 7.9, "HISS": 7.4, "r²SCAN": 5.9}, "spread_in_decades": 2.0, "rate_over_that_with_D_for_every_moving_H": 2.3}}, "electrons_in_HSE06": {"gap of Ge, eV": 0.67, "start": {"iao_charges": {"H216": -0.15, "H217": 0.35, "Ge81": 0.69, "Ge82": 0.68, "Hf137": 1.56, "O115": -0.81}, "localised orbitals over the valence edge of Ge": [{"eV": 0.8, "spin": "both", "filling": 0.0, "largest_shares": {"Ge81": 0.09, "Ge82": 0.08, "H216": 0.07, "Ge61": 0.03}}]}, "top": {"iao_charges": {"H216": -0.24, "H217": 0.26, "Ge81": 0.92, "Ge82": 0.72, "Hf137": 1.5, "O115": -0.8}, "localised orbitals over the valence edge of Ge": [{"eV": 0.4, "spin": "both", "filling": 0.0, "largest_shares": {"Ge82": 0.39}}]}, "end": {"iao_charges": {"H216": 0.03, "H217": 0.03, "Ge81": 0.91, "Ge82": 0.72, "Hf137": 1.5, "O115": -0.81}, "localised orbitals over the valence edge of Ge": [{"eV": 0.37, "spin": "both", "filling": 0.0, "largest_shares": {"Ge82": 0.39}}]}}, "ends_in_HSE06": {"start": [{"atom": "H216", "bonds_angstrom": {"Ge82": 1.747, "Ge81": 1.832}, "bond_angles_degrees": [168.2]}, {"atom": "H217", "bonds_angstrom": {"O115": 0.989}}, {"atom": "Ge81", "bonds_angstrom": {"O92": 1.72, "H216": 1.832, "Ge75": 2.421, "Ge78": 2.465}, "bond_angles_degrees": [93.6, 96.7, 106.6, 115.8, 117.8, 119.2]}, {"atom": "Ge82", "bonds_angstrom": {"O93": 1.733, "H216": 1.747, "Ge74": 2.445, "Ge73": 2.464}, "bond_angles_degrees": [98.9, 99.3, 100.5, 110.1, 113.5, 128.1]}, {"atom": "Hf137", "bonds_angstrom": {"O167": 2.015, "O172": 2.025, "O186": 2.055, "O211": 2.068, "O93": 2.227, "O115": 2.25}}, {"atom": "O115", "bonds_angstrom": {"H217": 0.989, "Hf122": 2.179, "Hf137": 2.25}, "bond_angles_degrees": [98.8, 102.5, 146.1]}], "end": [{"atom": "H216", "bonds_angstrom": {"H217": 0.758, "Hf122": 2.325}, "bond_angles_degrees": [81.1]}, {"atom": "H217", "bonds_angstrom": {"H216": 0.758}}, {"atom": "Ge81", "bonds_angstrom": {"O92": 1.715, "O93": 1.869, "Ge75": 2.447, "Ge78": 2.509}, "bond_angles_degrees": [102.0, 105.9, 106.0, 107.2, 115.0, 119.2]}, {"atom": "Ge82", "bonds_angstrom": {"O93": 1.755, "Ge73": 2.417, "Ge74": 2.441}, "bond_angles_degrees": [112.2, 118.4, 118.9]}, {"atom": "Hf137", "bonds_angstrom": {"O167": 1.948, "O172": 2.009, "O115": 2.045, "O211": 2.057, "O186": 2.071}}, {"atom": "O115", "bonds_angstrom": {"Hf137": 2.045, "Hf122": 2.158, "Hf166": 2.295, "Hf197": 2.787}, "bond_angles_degrees": [87.6, 92.8, 95.2, 98.0, 100.3, 161.3]}]}, "near_atoms_in_HSE06_angstrom": {"start": {"H217": [0.11, -1.0, -0.41], "H216": [1.46, -0.51, -2.65], "O115": [0.28, -0.26, 0.22], "Hf122": [-1.68, -0.18, 1.18], "O146": [-0.93, 1.69, 1.65], "O93": [3.19, 0.91, -1.18], "Hf137": [2.5, -0.37, 0.51], "O151": [-1.33, -2.21, 1.17], "O92": [-0.19, -2.37, -1.26], "Hf197": [0.82, 2.61, 1.96], "O211": [2.23, 1.64, 0.92], "Ge81": [0.21, -1.84, -2.84], "O172": [2.12, -2.33, 0.19], "O169": [-3.26, -1.19, 0.15], "Hf177": [0.37, -3.4, 0.61], "O97": [-2.77, 1.32, -1.15], "O125": [-1.21, -0.5, 3.23], "O124": [1.12, 1.14, 3.43], "O190": [0.66, -2.67, 2.65], "O167": [2.75, -0.61, 2.5], "Hf166": [1.01, -0.85, 3.82], "Ge82": [2.64, 0.76, -2.82], "Ge86": [-2.26, 1.54, -2.82], "Ge78": [-1.37, -0.4, -4.06], "O186": [4.38, -1.11, 0.13], "Hf119": [-1.45, -3.03, 3.34], "Ge73": [1.32, 2.37, -4.14], "Hf214": [3.96, 2.67, 0.27], "Hf188": [4.11, -3.2, 0.26], "O150": [-1.04, 4.3, 2.69], "O180": [4.27, 1.99, 2.59], "Ge75": [1.58, -3.3, -4.21], "Ge65": [0.04, 0.9, -5.63], "O170": [3.03, -0.07, 5.09], "Ge74": [4.23, -0.41, -4.27]}, "top, those over 0.1 Å from the start": {"H217": [0.0, 0.0, 0.0], "H216": [-0.85, 0.09, -0.62], "O115": [0.6, -0.11, 1.0], "O93": [1.56, -0.44, -2.08], "Hf137": [2.6, -0.56, 0.71], "O92": [-0.21, -2.59, -1.2], "Hf197": [0.99, 2.16, 1.69], "O211": [2.58, 1.5, 0.44], "Ge81": [0.3, -1.73, -2.59], "O172": [2.18, -2.45, 0.25], "O97": [-3.0, 1.34, -1.29], "O124": [1.16, 1.03, 3.39], "O167": [2.88, -0.72, 2.63], "Hf166": [0.91, -0.94, 3.76], "Ge82": [2.43, 0.69, -3.1], "Ge78": [-1.34, -0.44, -3.97], "O186": [4.41, -1.13, -0.01], "Ge73": [1.22, 2.47, -4.21], "Hf214": [4.18, 2.84, 0.22], "Hf188": [4.18, -3.29, 0.22], "O150": [-1.12, 4.42, 2.76], "Ge75": [1.51, -3.21, -4.12], "O170": [3.14, -0.02, 5.16]}, "end, those over 0.1 Å from the start": {"H217": [-0.41, 0.19, -0.68], "H216": [-1.1, 0.46, -0.87], "O115": [0.58, -0.41, 1.38], "Hf122": [-1.57, -0.21, 1.31], "O146": [-0.86, 1.75, 1.58], "O93": [1.51, -0.41, -2.1], "Hf137": [2.53, -0.58, 0.79], "O151": [-1.31, -2.26, 1.29], "O92": [-0.24, -2.48, -1.16], "Hf197": [1.06, 2.31, 1.78], "O211": [2.51, 1.45, 0.48], "Ge81": [0.3, -1.74, -2.61], "O172": [2.22, -2.48, 0.21], "O97": [-2.92, 1.34, -1.31], "O125": [-1.3, -0.28, 3.33], "O124": [1.27, 1.08, 3.43], "O190": [0.7, -2.86, 2.63], "O167": [2.94, -0.74, 2.68], "Hf166": [0.87, -0.91, 3.6], "Ge82": [2.42, 0.7, -3.11], "Ge86": [-2.34, 1.54, -2.95], "Hf119": [-1.44, -3.28, 3.32], "Ge73": [1.23, 2.48, -4.23], "Hf214": [4.19, 2.77, 0.33], "Hf188": [4.21, -3.26, 0.24], "Ge75": [1.52, -3.22, -4.13], "O170": [3.2, 0.01, 5.21]}}, "other_routes_in_r²SCAN": ["Its top lies 0.43 eV over the given one's.", "Its top lies 0.50 eV over the given one's."], "run_times": ["r²SCAN relaxation in our DFT code (215 atoms): 202 s on 16 vCPUs (AMD EPYC).", "r²SCAN single point with a search for lower states in our DFT code, 4 runs (215 to 216 atoms): 192 to 697 s each on 32 vCPUs (AMD EPYC, AMD EPYC 9755, Intel Xeon).", "sketches of the reaction's routes from a model of springs: 4 s on 2 vCPUs (AMD EPYC).", "searches for saddles and their ends with a learned potential, and not DFT (216 atoms): 61 s on one shared H100.", "r²SCAN single point in our DFT code, 4 runs (216 atoms): 65 to 101 s each on 16 vCPUs (AMD EPYC, Intel Xeon).", "r²SCAN relaxation of a reaction's end in our DFT code, 6 runs (216 atoms): 221 to 1,954 s each on 16 vCPUs (AMD EPYC, Intel Xeon, Intel Xeon 6975P-C).", "r²SCAN elastic band in our DFT code, 3 runs (216 atoms): 1,045 to 2,728 s each on 32 vCPUs (AMD EPYC, Intel Xeon).", "HSE06 relaxation in our DFT code (215 atoms): 27 s on one H200.", "HSE06 single point with a search for lower states in our DFT code (215 atoms): 64 s on one H200.", "HSE06 relaxation of a reaction's end in our DFT code, 2 runs (216 atoms): 336 to 466 s each on 32 vCPUs (AMD EPYC, Intel Xeon).", "HSE06 elastic band in our DFT code (216 atoms): 293 s on one H100.", "HSE06 single point with a search for lower states in our DFT code, 3 runs (216 atoms): 68 to 71 s each on one H100.", "HISS single point with a search for lower states in our DFT code, 3 runs (216 atoms): 85 to 86 s each on one H100.", "HISS single point with a search for lower states in our DFT code (215 atoms): 97 s on one H200.", "r²SCAN displacements of hydrogen in our DFT code, 3 runs (216 atoms): 544 to 1,174 s each on 16 vCPUs (AMD EPYC, Intel Xeon)."]}